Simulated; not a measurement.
{"material": "amorphous Si₁O₁.₇₁N₀.₁₉ on monolayer WS₂", "family": "amorphous insulators on monolayer channels", "design": {"channel": "WS2", "host": "Si", "guest": null, "share": 0.2, "nitrogen": 0.1}, "what": "one periodic stack of amorphous Si₁O₁.₇₁N₀.₁₉ and monolayer WS₂, with two interfaces", "formula": "W12H8N8O80S24Si44", "method": "A stack is periodic, with one perfect trigonal prismatic sheet of 12 formula units between the two faces of a film of the insulator. The film was melted and quenched alone by the learned potential PET-MAD, with every mass set to 25 u, and four hydrogens on each face, which extra anions balance (two H₂O in an oxide). Restraints kept it within 21 Å, the anions apart, and each hydrogen on an anion near its face. That potential, with D3's dispersion, laid the sheet on the film and set the stack's height. Then r²SCAN+rVV10 relaxed its atoms for up to about eight steps at Γ, and r²SCAN at one other k-point lined up the sheet and the film's middle by the potentials at their atoms. The insulator's edges are medians over 6 cells of the glass alone, which PET-MAD quenched and r²SCAN relaxed. They are from PBE0 with 1/ε∞ of exact exchange, in one snapshot of PET-MAD's zero-point and 300 K vibrations. The sheet is cut from the 2H crystal, as r²SCAN+rVV10 relaxes that. Its edges are the free sheet's in HSE06, each moved as spin–orbit coupling moves r²SCAN's. The code is our DFT code, but for the crystal, the spin–orbit shifts and the glass's ε∞, which are VASP's.", "check_against_measurements": {"summary": "This method failed its check, against 20 barriers for holes by photoemission on MoS₂ and WS₂ of one or more layers. A change of insulator was 1.31 eV off (root mean square), where 0.5 was allowed and predicting no change gives 1.28. The values were 1.0 eV off, and the worst, one each of TiO₂ and ZnO, 2.5 eV. Three changes of channel on silica were 0.95 eV off, against 0.57. Six conduction edges by internal photoemission were from 0.4 eV too low to 1.4 eV too high. These figures are from before hydrogen was tethered to the anions in the melt. The channel's gap, which the barrier for electrons subtracts, is unchecked, as are the density, the permittivity and the bonds.", "properties": {}}, "caveats": ["The barriers rest on the dipoles of the film's faces, which the potential and the assumed amount of hydrogen set, and the standard errors leave that out. The potential feels no long-range field, and nothing keeps a film unpolarised. So a stack's barriers are for the film's middle, between faces whose own can differ by 2 eV. An insulator that is grown on a sheet may meet it quite differently, and its screening of the sheet's gap isn't included.", "A stack has a gap if r²SCAN gives it over 0.3 eV at its one k-point. The others are averaged in, and the mean is unsound if they are the majority.", "By our own rule, a cell is partly crystallised if its cations' strongest Bragg peak is over half a perfect crystal's. Glassy ones have 0.15 to 0.4 of it, and some lie between.", "The hybrid's gaps of these glasses can miss those of real films by about 2 eV either way. Silica's is 9.9 eV against a measured 8.9 (Afanas'ev and Stesmans, 2000).", "The quick quench leaves defects in some films, such as molecules of water, or silicon with under four anions."], "against_photoemission": "This very pair wasn't compared. In the check's SiO₂ on monolayer WS₂, the barrier for holes is 0.97 eV above one group's measured value. In the check's SiO₂ on multilayer WS₂, the insulator's conduction edge over the channel's valence edge is 0.59 eV above one group's measured value, and the barrier for holes is 0.85 eV above one group's measured value. Nitrogen moves the valence edge, and this design may miss by another amount.", "this_stack": {"electron_barrier_ev": 2.243, "hole_barrier_ev": 4.213, "r2scan_gap_at_one_k_point_ev": 2.17}, "mean_of_all_stacks": {"electron_barrier_ev": 2.929, "hole_barrier_ev": 3.527, "percent_with_a_gap": 87.5}, "partly_crystallised": false, "strongest_bragg_peak_of_the_cations": 0.222, "closest_pair_across_without_hydrogen": {"atoms": "S–O", "angstrom": 2.89}, "hydrogens_on_no_anion": 0, "oxygens_with_two_or_more_hydrogens": 1, "silicons_with_under_four_anions": 1, "quench_ps": 13.8, "structure_from_learned_potential": {"lattice_angstrom": [[10.97, 0.0, 0.0], [-5.485, 9.5, 0.0], [0.0, 0.0, 27.704]], "sites_fractional": [["W", 0.1601, 0.6684, 0.055], ["S", 0.8266, 0.3347, 0.9994], ["S", 0.8277, 0.3354, 0.112], ["W", 0.3266, 0.0011, 0.0554], ["S", 0.9925, 0.6672, 0.9987], ["S", 0.9933, 0.6701, 0.1105], ["W", 0.1601, 0.1675, 0.0554], ["S", 0.8257, 0.834, 0.9987], ["S", 0.8264, 0.8342, 0.1117], ["W", 0.3256, 0.5, 0.0547], ["S", 0.9934, 0.1679, 0.999], ["S", 0.9933, 0.168, 0.1117], ["W", 0.4934, 0.8356, 0.0549], ["S", 0.1591, 0.5008, 0.9987], ["S", 0.1605, 0.5017, 0.1112], ["W", 0.4936, 0.3346, 0.0558], ["S", 0.161, 0.002, 0.9986], ["S", 0.1597, 0.001, 0.1116], ["W", 0.6607, 0.6678, 0.0554], ["S", 0.3276, 0.3339, 0.999], ["S", 0.3267, 0.3355, 0.1117], ["W", 0.8263, 0.0007, 0.0554], ["S", 0.4937, 0.6674, 0.9987], ["S", 0.4915, 0.6672, 0.1102], ["W", 0.6603, 0.1674, 0.0557], ["S", 0.3262, 0.8347, 0.9987], ["S", 0.3263, 0.834, 0.1115], ["W", 0.8266, 0.5012, 0.0558], ["S", 0.4943, 0.1686, 0.9995], ["S", 0.4933, 0.1679, 0.112], ["W", 0.9931, 0.8357, 0.0547], ["S", 0.661, 0.5003, 0.9999], ["S", 0.6601, 0.502, 0.1122], ["W", 0.9932, 0.3342, 0.0554], ["S", 0.6607, 0.002, 0.9989], ["S", 0.6597, 0.0002, 0.1119], ["O", 0.5184, 0.382, 0.823], ["O", 0.2878, 0.2188, 0.4349], ["O", 0.4472, 0.5159, 0.739], ["Si", 0.0008, 0.8926, 0.4894], ["Si", 0.4425, 0.9656, 0.8062], ["Si", 0.0226, 0.8322, 0.7072], ["O", 0.5104, 0.4001, 0.6684], ["O", 0.9841, 0.3802, 0.5274], ["O", 0.566, 0.0436, 0.3492], ["O", 0.3281, 0.4278, 0.2777], ["O", 0.5382, 0.2849, 0.4156], ["O", 0.0996, 0.3333, 0.5996], ["Si", 0.3658, 0.5862, 0.2922], ["Si", 0.0929, 0.4213, 0.3301], ["Si", 0.5931, 0.6324, 0.3579], ["O", 0.0918, 0.1528, 0.7043], ["O", 0.9402, 0.1855, 0.7787], ["Si", 0.5894, 0.7983, 0.6258], ["Si", 0.852, 0.5359, 0.8227], ["Si", 0.8143, 0.3572, 0.388], ["Si", 0.0054, 0.6881, 0.2339], ["O", 0.7781, 0.9665, 0.8351], ["Si", 0.9668, 0.8867, 0.2835], ["O", 0.8551, 0.4851, 0.4277], ["O", 0.0179, 0.6401, 0.8346], ["O", 0.9984, 0.8393, 0.3351], ["Si", 0.7535, 0.4572, 0.7243], ["Si", 0.0032, 0.2148, 0.7284], ["O", 0.1526, 0.9683, 0.6838], ["O", 0.5136, 0.6408, 0.4063], ["O", 0.2881, 0.0315, 0.5734], ["O", 0.8007, 0.7948, 0.2691], ["Si", 0.9167, 0.846, 0.3855], ["Si", 0.1456, 0.6732, 0.69], ["Si", 0.9506, 0.2697, 0.57], ["Si", 0.1224, 0.7387, 0.7903], ["O", 0.1396, 0.6419, 0.7484], ["O", 0.0911, 0.2747, 0.3416], ["O", 0.5035, 0.281, 0.5839], ["O", 0.5431, 0.4652, 0.3481], ["O", 0.4402, 0.1833, 0.3285], ["O", 0.0876, 0.6241, 0.1996], ["Si", 0.4423, 0.8543, 0.7092], ["O", 0.7126, 0.358, 0.3456], ["O", 0.0146, 0.6983, 0.6796], ["O", 0.7174, 0.5783, 0.7203], ["Si", 0.5091, 0.6637, 0.7682], ["O", 0.0449, 0.8172, 0.7644], ["Si", 0.65, 0.7837, 0.2606], ["O", 0.344, 0.8379, 0.5351], ["O", 0.4196, 0.733, 0.7481], ["O", 0.5955, 0.6903, 0.2113], ["O", 0.0038, 0.0495, 0.2877], ["O", 0.7464, 0.3702, 0.8403], ["O", 0.8972, 0.8653, 0.5379], ["N", 0.002, 0.3281, 0.688], ["O", 0.3827, 0.7846, 0.4042], ["Si", 0.3963, 0.7247, 0.5323], ["Si", 0.1409, 0.5791, 0.2491], ["Si", 0.2652, 0.7356, 0.3614], ["Si", 0.1983, 0.2224, 0.4806], ["O", 0.4904, 0.1578, 0.6695], ["Si", 0.1315, 0.461, 0.4973], ["O", 0.559, 0.5247, 0.9036], ["O", 0.6552, 0.9247, 0.413], ["O", 0.2813, 0.2039, 0.6378], ["O", 0.7247, 0.1646, 0.6965], ["O", 0.3472, 0.0215, 0.403], ["O", 0.0155, 0.0303, 0.6162], ["Si", 0.283, 0.9406, 0.5249], ["O", 0.5173, 0.6261, 0.824], ["Si", 0.1436, 0.4233, 0.6483], ["Si", 0.5764, 0.1471, 0.7143], ["Si", 0.5916, 0.2885, 0.8147], ["N", 0.5925, 0.6701, 0.6611], ["N", 0.9341, 0.8047, 0.4401], ["O", 0.4984, 0.7617, 0.486], ["Si", 0.5133, 0.778, 0.4277], ["Si", 0.4464, 0.2555, 0.6387], ["Si", 0.4127, 0.0295, 0.3496], ["O", 0.963, 0.0158, 0.3827], ["O", 0.6576, 0.9325, 0.2513], ["O", 0.7973, 0.4145, 0.6752], ["N", 0.4899, 0.9983, 0.7457], ["O", 0.3019, 0.2702, 0.5287], ["O", 0.0441, 0.852, 0.2393], ["Si", 0.5555, 0.3264, 0.3582], ["O", 0.1545, 0.3405, 0.4729], ["O", 0.0738, 0.657, 0.2822], ["Si", 0.699, 0.0602, 0.3788], ["O", 0.7556, 0.7378, 0.3658], ["O", 0.2728, 0.8597, 0.8108], ["O", 0.7451, 0.8987, 0.6064], ["O", 0.899, 0.1127, 0.5522], ["N", 0.5384, 0.689, 0.3079], ["O", 0.5172, 0.899, 0.8366], ["O", 0.0724, 0.0663, 0.4892], ["Si", 0.7206, 0.7218, 0.7044], ["O", 0.5518, 0.8859, 0.6657], ["O", 0.4782, 0.7346, 0.5826], ["O", 0.841, 0.5903, 0.2203], ["O", 0.3015, 0.4625, 0.6612], ["N", 0.4003, 0.1017, 0.4954], ["O", 0.2961, 0.8129, 0.6828], ["Si", 0.9732, 0.1108, 0.3372], ["Si", 0.3794, 0.1846, 0.5451], ["N", 0.2517, 0.5818, 0.3366], ["O", 0.7582, 0.2019, 0.4111], ["Si", 0.0229, 0.5596, 0.4133], ["O", 0.6214, 0.2956, 0.7506], ["O", 0.2649, 0.5654, 0.5307], ["Si", 0.1315, 0.087, 0.6573], ["O", 0.7585, 0.611, 0.8339], ["O", 0.1245, 0.8564, 0.5065], ["O", 0.3106, 0.6382, 0.2449], ["Si", 0.3939, 0.1555, 0.4381], ["O", 0.8668, 0.5049, 0.7661], ["O", 0.0622, 0.4195, 0.2711], ["O", 0.3142, 0.8741, 0.3262], ["O", 0.1214, 0.7076, 0.3874], ["O", 0.6718, 0.7724, 0.7521], ["O", 0.1382, 0.5673, 0.6485], ["O", 0.813, 0.0892, 0.3358], ["O", 0.4905, 0.1264, 0.8255], ["O", 0.8814, 0.8383, 0.6945], ["Si", 0.5893, 0.5407, 0.8469], ["Si", 0.4569, 0.5094, 0.6803], ["Si", 0.8907, 0.9723, 0.5757], ["O", 0.116, 0.5584, 0.4581], ["Si", 0.8426, 0.2953, 0.665], ["O", 0.8366, 0.2709, 0.6079], ["N", 0.9837, 0.4312, 0.3698], ["H", 0.3673, 0.383, 0.297], ["H", 0.5094, 0.676, 0.197], ["H", 0.7816, 0.6301, 0.2269], ["H", 0.6943, 0.0017, 0.2768], ["H", 0.8422, 0.0517, 0.8166], ["H", 0.5412, 0.5905, 0.9211], ["H", 0.7769, 0.8916, 0.8167], ["H", 0.6218, 0.9344, 0.8366]]}, "structure_after_r2scan": {"lattice_angstrom": [[10.97, 0.0, 0.0], [-5.485, 9.5, 0.0], [0.0, 0.0, 27.704]], "sites_fractional": [["W", 0.157, 0.6634, 0.0522], ["S", 0.8234, 0.33, 0.9961], ["S", 0.8239, 0.3295, 0.1096], ["W", 0.3233, 0.9963, 0.0523], ["S", 0.9894, 0.6624, 0.9956], ["S", 0.9907, 0.6654, 0.1083], ["W", 0.1568, 0.1631, 0.0523], ["S", 0.8226, 0.8295, 0.9955], ["S", 0.8237, 0.8299, 0.1091], ["W", 0.3223, 0.4952, 0.0519], ["S", 0.9899, 0.1631, 0.9957], ["S", 0.9899, 0.1627, 0.1091], ["W", 0.4899, 0.8308, 0.0519], ["S", 0.1558, 0.496, 0.9955], ["S", 0.1572, 0.4967, 0.1088], ["W", 0.4902, 0.3298, 0.0528], ["S", 0.1571, 0.997, 0.9955], ["S", 0.1564, 0.9962, 0.1088], ["W", 0.6575, 0.6629, 0.0526], ["S", 0.3238, 0.3289, 0.9956], ["S", 0.3229, 0.3299, 0.1091], ["W", 0.823, 0.9962, 0.0523], ["S", 0.4904, 0.6629, 0.9957], ["S", 0.4886, 0.6627, 0.1079], ["W", 0.657, 0.1631, 0.0527], ["S", 0.323, 0.8301, 0.9953], ["S", 0.3234, 0.8297, 0.1089], ["W", 0.8239, 0.4964, 0.0531], ["S", 0.4907, 0.1637, 0.996], ["S", 0.4897, 0.1625, 0.1092], ["W", 0.9898, 0.8304, 0.0519], ["S", 0.6588, 0.4955, 0.997], ["S", 0.6569, 0.4967, 0.1098], ["W", 0.99, 0.3296, 0.0525], ["S", 0.6572, 0.9975, 0.9956], ["S", 0.6562, 0.9957, 0.1091], ["O", 0.5198, 0.3852, 0.8224], ["O", 0.2877, 0.2185, 0.4356], ["O", 0.4503, 0.5195, 0.7394], ["Si", 0.0016, 0.8927, 0.4899], ["Si", 0.4438, 0.9684, 0.8065], ["Si", 0.0236, 0.8349, 0.7072], ["O", 0.5119, 0.4033, 0.6684], ["O", 0.9869, 0.3839, 0.5289], ["O", 0.5667, 0.0434, 0.3499], ["O", 0.3286, 0.4293, 0.2793], ["O", 0.5386, 0.2851, 0.4165], ["O", 0.1001, 0.332, 0.6012], ["Si", 0.3669, 0.5879, 0.2937], ["Si", 0.0942, 0.4218, 0.331], ["Si", 0.5946, 0.6333, 0.3586], ["O", 0.0945, 0.1571, 0.7025], ["O", 0.9327, 0.1711, 0.7774], ["Si", 0.591, 0.8014, 0.626], ["Si", 0.8522, 0.54, 0.8236], ["Si", 0.815, 0.3572, 0.3889], ["Si", 0.0054, 0.6876, 0.2351], ["O", 0.7785, 0.9723, 0.8408], ["Si", 0.9674, 0.8871, 0.2842], ["O", 0.8562, 0.4845, 0.429], ["O", 0.0183, 0.6441, 0.835], ["O", 0.9997, 0.8399, 0.3357], ["Si", 0.7544, 0.4607, 0.7249], ["Si", 0.001, 0.2111, 0.728], ["O", 0.1541, 0.9707, 0.6838], ["O", 0.5136, 0.6409, 0.407], ["O", 0.2935, 0.034, 0.5748], ["O", 0.8013, 0.796, 0.2703], ["Si", 0.9185, 0.8461, 0.3861], ["Si", 0.1456, 0.6748, 0.6904], ["Si", 0.9521, 0.2717, 0.5709], ["Si", 0.1232, 0.7414, 0.7907], ["O", 0.1391, 0.6435, 0.7488], ["O", 0.0921, 0.275, 0.3428], ["O", 0.5072, 0.2839, 0.5838], ["O", 0.5441, 0.4654, 0.3492], ["O", 0.4407, 0.1835, 0.3295], ["O", 0.0888, 0.626, 0.2007], ["Si", 0.443, 0.8568, 0.7093], ["O", 0.7132, 0.3579, 0.3466], ["O", 0.0153, 0.7007, 0.6798], ["O", 0.7174, 0.581, 0.7209], ["Si", 0.5111, 0.6677, 0.7685], ["O", 0.047, 0.8206, 0.7643], ["Si", 0.6504, 0.7834, 0.2611], ["O", 0.3441, 0.8381, 0.536], ["O", 0.4202, 0.7354, 0.7482], ["O", 0.5957, 0.6878, 0.2124], ["O", 0.0058, 0.0505, 0.2886], ["O", 0.7477, 0.3736, 0.8407], ["O", 0.8949, 0.8652, 0.5379], ["N", 0.0022, 0.33, 0.6895], ["O", 0.3826, 0.7861, 0.4056], ["Si", 0.3974, 0.7259, 0.5325], ["Si", 0.1417, 0.5804, 0.2499], ["Si", 0.2656, 0.736, 0.3624], ["Si", 0.1994, 0.2225, 0.4815], ["O", 0.4931, 0.1619, 0.6696], ["Si", 0.1331, 0.4624, 0.4979], ["O", 0.5535, 0.5222, 0.9033], ["O", 0.6564, 0.9248, 0.4135], ["O", 0.2843, 0.2071, 0.6378], ["O", 0.7257, 0.1674, 0.697], ["O", 0.3474, 0.0214, 0.4035], ["O", 0.0183, 0.0305, 0.6153], ["Si", 0.2839, 0.9417, 0.526], ["O", 0.5188, 0.6299, 0.824], ["Si", 0.144, 0.4241, 0.6495], ["Si", 0.5775, 0.1503, 0.7147], ["Si", 0.5929, 0.2916, 0.8154], ["N", 0.5935, 0.6733, 0.6614], ["N", 0.9388, 0.8057, 0.4406], ["O", 0.4997, 0.7632, 0.4865], ["Si", 0.5138, 0.7786, 0.4279], ["Si", 0.4495, 0.2592, 0.6384], ["Si", 0.4134, 0.0292, 0.3501], ["O", 0.9635, 0.0158, 0.3836], ["O", 0.6567, 0.9313, 0.2509], ["O", 0.7995, 0.4184, 0.6759], ["N", 0.4901, 0.001, 0.7456], ["O", 0.3032, 0.2705, 0.5296], ["O", 0.0448, 0.8518, 0.2402], ["Si", 0.5563, 0.3266, 0.359], ["O", 0.1539, 0.3396, 0.4745], ["O", 0.0734, 0.6564, 0.2835], ["Si", 0.7003, 0.0608, 0.3794], ["O", 0.7568, 0.7365, 0.3672], ["O", 0.2744, 0.8617, 0.8107], ["O", 0.7481, 0.9026, 0.6076], ["O", 0.8993, 0.1148, 0.5528], ["N", 0.54, 0.6908, 0.309], ["O", 0.519, 0.9015, 0.8361], ["O", 0.0735, 0.0668, 0.4908], ["Si", 0.7217, 0.7252, 0.7048], ["O", 0.5526, 0.889, 0.6658], ["O", 0.4797, 0.7372, 0.583], ["O", 0.841, 0.5881, 0.2221], ["O", 0.3022, 0.4656, 0.6627], ["N", 0.3998, 0.1015, 0.4959], ["O", 0.2962, 0.8142, 0.6831], ["Si", 0.9744, 0.1111, 0.338], ["Si", 0.3823, 0.186, 0.5455], ["N", 0.2524, 0.5823, 0.3383], ["O", 0.7577, 0.2016, 0.4123], ["Si", 0.0234, 0.5601, 0.4139], ["O", 0.623, 0.2987, 0.7509], ["O", 0.2666, 0.5659, 0.5316], ["Si", 0.1344, 0.0889, 0.6563], ["O", 0.7581, 0.6142, 0.8349], ["O", 0.1239, 0.8574, 0.5096], ["O", 0.3115, 0.6403, 0.2466], ["Si", 0.394, 0.1553, 0.4384], ["O", 0.8665, 0.5092, 0.7669], ["O", 0.0641, 0.4206, 0.2721], ["O", 0.3149, 0.874, 0.3269], ["O", 0.1217, 0.7085, 0.3884], ["O", 0.6733, 0.7768, 0.7522], ["O", 0.1365, 0.5672, 0.6492], ["O", 0.8145, 0.0904, 0.3366], ["O", 0.4924, 0.1294, 0.8256], ["O", 0.8826, 0.8416, 0.6949], ["Si", 0.5879, 0.5424, 0.8474], ["Si", 0.4587, 0.5126, 0.6808], ["Si", 0.8915, 0.9737, 0.5755], ["O", 0.1181, 0.5594, 0.4586], ["Si", 0.8438, 0.2987, 0.666], ["O", 0.8388, 0.2733, 0.6091], ["N", 0.9842, 0.4314, 0.3707], ["H", 0.3702, 0.3855, 0.2978], ["H", 0.5092, 0.6707, 0.1977], ["H", 0.779, 0.6255, 0.2273], ["H", 0.6937, 0.0023, 0.2758], ["H", 0.841, 0.0522, 0.8198], ["H", 0.5351, 0.5851, 0.9225], ["H", 0.7829, 0.8942, 0.8267], ["H", 0.624, 0.9385, 0.8387]]}, "definitions": "The barrier for holes is the channel's valence edge less the insulator's, and that for electrons is the insulator's conduction edge less the channel's. By our own rule, the glass's valence edge passes over one filled level for every 20 anions, which in oxides usually puts it 0.2 to 0.7 eV under the highest, and with nitrogen can put it further. Its conduction edge passes over up to as many empty levels that are spread over fewer than ten atoms.", "run_times": ["r²SCAN and HSE06 on the channel in our DFT code, 2 runs (3 to 12 atoms): 22 to 28 s each on 16 vCPUs (AMD EPYC, Intel Xeon).", "melt, quench and vibrations of the glass with PET-MAD, 6 runs (119 atoms): 1,652 to 2,579 s each on 4 vCPUs (AMD EPYC).", "r²SCAN relaxation of the glass in our DFT code, 6 runs (119 atoms): 101 to 241 s each on 16 vCPUs (AMD EPYC, Intel Xeon).", "levels of the glass in our DFT code, once with HSE06 and twice with dielectric-dependent PBE0, 6 runs (119 atoms): 208 to 285 s each on 16 vCPUs (AMD EPYC).", "melt and quench of the film with PET-MAD, 16 runs (140 atoms): 854 to 2,602 s each on 4 vCPUs (AMD EPYC, Intel Xeon).", "relaxation of the sheet on the film with PET-MAD and D3, 16 runs (176 atoms): 297 to 1,273 s each on 4 vCPUs (AMD EPYC, Intel Xeon).", "r²SCAN+rVV10 relaxation of the stack in our DFT code, 16 runs (176 atoms): 55 to 198 s each on 16 vCPUs (AMD EPYC)."]}